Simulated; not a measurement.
{"what": "The passage of one Cr atom through monolayer 1H-MoS₂ with Re in place of one Mo.", "series": ["Metals through monolayer 1H-MoS₂ with Re in place of one Mo (the metal changes)", "Cr through openings in monolayer 1H-MoS₂ (the opening changes)"], "method": "Plane-wave PAW DFT in our DFT code, with a smooth cutoff about 480 eV, Gaussian smearing of 0.01 eV, a dipole correction and a search for lower electronic states at each minimum and top. Structures, and every value that names no other method, are from r²SCAN+rVV10 on Γ alone, at its own lattice constant. The values of HSE06+rVV10, rev-vdW-DF2, RPBE are single points at those structures, and not their own minima or saddles. HSE06's rVV10 has our DFT code's own fitted damping. RPBE has no dispersion. Each value under energies includes the change that r²SCAN+rVV10 gave on a Γ-centred 3×3 k-mesh. The periodic cell is neutral, with one guest, and the sheet free-standing, with no substrate, metal film or field. Energies are static, with no zero-point or thermal terms, and with collinear spin and no spin–orbit coupling.", "search": "The learned potential PET-MAD-S 1.6 proposed the structures: it dropped the atom on up to ten spots of each face (or of one, where they're alike) and put it at 16 random places in the sheet, all within 2.4 Å of the defect's middle, and relaxed 14 ways through, of which 2 had their minima relaxed in DFT. The minima and tops given here were then relaxed in r²SCAN+rVV10, with every atom free and the cell fixed, the tops by a climbing elastic band. The atom was also dropped into the widest channel in r²SCAN+rVV10 itself. The path is the lowest over all those hops, which may be joined through copies by symmetry. Hops that looked far lower than the highest weren't climbed. No path was tried on which the atom stays behind in place of one of the sheet's, so a lower route may exist. The landings and the path were chosen on the coarser k-mesh. In choosing the deepest minimum, three more within 0.15 eV of the lowest were also compared on the finer one.", "lab_check": "The barriers are unchecked, as we found no measured one for a metal's passage through a known opening. Against related measurements, mostly on supported sheets or bulk crystals, r²SCAN+rVV10 missed two of our marks. Taking a top under the free atom's energy plus 0.3 eV as passable, it gave 4 of 5 reported outcomes (3 of them inferred with DFT's help), but not the only one that was blocked, Au at bilayer silica. For K on graphene it gave a binding 46% (0.46 eV) stronger, and a height just over 7% lower, than those on graphite, against marks of 25% and 7%. It met our marks on 6 bond lengths in graphene's holes (1.2% off on average; 4 are EXAFS fits of N-doped carbon powders) and on adatoms' sites and magnetism (5 of 6 right, but not Co's site).", "known_errors": "The search can miss a lower path or minimum. A second one, with other random starts and twice the effort, moved 5 of 58 random cases' barriers by over 0.1 eV: one down by 0.4 eV (53%), and four up by 8 to 14%. Another learned potential led DFT to a barrier over 0.1 eV lower in 2 of 27 (by 4 to 5%), and to such a deeper minimum in 1 of 28 (by 7% of its binding). Cells about twice as large moved 10 barriers by 0.05 eV on average (1.5% of their mean, but 45% of the smallest), and their binding energies by up to 7%, though the cases that depend most on the k-mesh weren't among them. In 4 cases VASP, on the same structures, differed by up to 0.02 eV in the barrier (at most 8%) and up to 0.13 eV in the binding energy (29% of that one).", "definitions": "A minimum counts if the guest has pulled none of the sheet's atoms from its place and lies within 3.2 Å of the defect's axis, or else only where no other was found. A landing is the lowest such one that an atom dropped from that side relaxed into, which can lie within the sheet, or at which the proposed paths stopped at over 2.1 Å from the middle on that side, if the way from there has the same top. A barrier is the path's top over that landing, so it leaves out the energy to get away again afterwards. The binding energy is the free atom's and the empty sheet's, less that of the deepest minimum that counts, which needn't lie on the path. A height is over the sheet's middle plane, as that lies about the atom. The solid metal is antiferromagnetic bcc Cr.", "doubts": ["Some of these results are doubtful; see the notes after them."], "empty_sheet": {"cell": "Mo26S54Re1", "unstrained_lattice_constant_A": 3.172, "faces_are_alike": true, "widest_straight_channel_radius_to_the_nuclei_A": 1.83, "cell_moment_muB": {"r²SCAN+rVV10": 1.0, "HSE06+rVV10": 1.0, "rev-vdW-DF2": 1.0, "RPBE": 1.0}, "about_the_moments": "On the finer k-mesh r²SCAN+rVV10 gives the cell 0.78 μB, so these moments, and the splitting of any levels, come partly from the coarser one.", "highest_filled_and_lowest_empty_level_from_the_upper_vacuum_eV": {"r²SCAN+rVV10": [-4.59, -4.41], "HSE06+rVV10": [-4.72, -4.29]}, "about": "This is the lowest form that was found from starts near the plain cut. One whose atoms have hopped to other sites could be lower.", "largest_move_as_the_opening_relaxed_A": 0.03}, "free_atom_moment_muB": {"r²SCAN+rVV10": 6.0, "HSE06+rVV10": 6.0, "rev-vdW-DF2": 6.0, "RPBE": 6.0}, "outcome": "In r²SCAN+rVV10 the cell's moment is 5 μB at the upper landing and 1 at the top, so the barrier assumes that the spin changes freely on the way.", "energies": {"barrier_from_above_eV": {"r²SCAN+rVV10": 1.88, "HSE06+rVV10": 2.43, "rev-vdW-DF2": 1.06, "RPBE": 1.56}, "binding_energy_eV": {"r²SCAN+rVV10": 1.44, "HSE06+rVV10": 1.35, "rev-vdW-DF2": 1.5, "RPBE": 0.94}, "top_over_the_free_atom_eV": {"r²SCAN+rVV10": 0.44, "HSE06+rVV10": 1.07, "rev-vdW-DF2": -0.44, "RPBE": 0.63}, "deepest_minimum_over_the_solid_metal_eV": {"r²SCAN+rVV10": 2.31}, "top_over_the_solid_metal_eV": {"r²SCAN+rVV10": 4.18}, "deepest_minimum_over_an_adatom_on_the_perfect_sheet_eV": {"r²SCAN+rVV10": -0.07, "HSE06+rVV10": -0.14, "rev-vdW-DF2": -0.12, "RPBE": -0.1}, "top_over_an_adatom_on_the_perfect_sheet_eV": {"r²SCAN+rVV10": 1.81, "HSE06+rVV10": 2.28, "rev-vdW-DF2": 0.95, "RPBE": 1.46}}, "agreement": {"barrier_from_above": "The 4 functionals span 1.37 eV (73% of r²SCAN+rVV10's value), and agree on the sign.", "binding_energy": "The 4 functionals span 0.56 eV (39% of r²SCAN+rVV10's value), and agree on the sign.", "top_over_the_free_atom": "The 4 functionals span 1.51 eV (343% of r²SCAN+rVV10's value), and differ in sign."}, "rates": {"about": "log₁₀ of the passages a second of an atom at the upper landing, by Arrhenius's law with an assumed, and not calculated, attempt frequency of 10¹³ per second. It leaves out getting away on the far side, and the atom's leaving by easier ways.", "at_100_C": {"r²SCAN+rVV10": -12.4, "HSE06+rVV10": -19.8, "rev-vdW-DF2": -1.3, "RPBE": -8.1, "spread_in_decades": 18.5}, "at_400_C": {"r²SCAN+rVV10": -1.1, "HSE06+rVV10": -5.2, "rev-vdW-DF2": 5.1, "RPBE": 1.3, "spread_in_decades": 10.3}}, "landing_from_above": {"height_A": 3.03, "nearest_neighbours_A": {"S": [2.38, 2.39, 2.39], "Re": [3.04]}, "guest_hirshfeld_moment_muB": 4.46, "guest_bader_charge_e": 0.82, "largest_move_of_a_sheet_atom_A": 0.17, "cell_moment_muB": {"r²SCAN+rVV10": 5.0, "HSE06+rVV10": 5.0, "rev-vdW-DF2": 5.0, "RPBE": 5.0}, "highest_filled_and_lowest_empty_level_from_the_upper_vacuum_eV": {"r²SCAN+rVV10": [-4.42, -4.16], "HSE06+rVV10": [-4.5, -3.92]}}, "top_of_the_path": {"height_A": 0.05, "nearest_neighbours_A": {"Re": [2.29], "Mo": [2.29, 2.29], "S": [2.3, 2.31, 2.34, 2.37, 2.37, 2.38]}, "guest_hirshfeld_moment_muB": 0.69, "guest_bader_charge_e": 0.96, "sheet_bonds_opened": ["Mo–Re from 3.18 to 3.94 Å", "Mo–Re from 3.18 to 4.01 Å"], "largest_move_of_a_sheet_atom_A": 0.51, "cell_moment_muB": {"r²SCAN+rVV10": 1.0, "HSE06+rVV10": 1.0, "rev-vdW-DF2": 1.0, "RPBE": 1.0}, "highest_filled_and_lowest_empty_level_from_the_upper_vacuum_eV": {"r²SCAN+rVV10": [-5.05, -4.68], "HSE06+rVV10": [-5.39, -4.44]}, "energy_of_bending_the_sheet_alone_eV": 3.92}, "path": {"about": "From above to below, in r²SCAN+rVV10, without the finer mesh. Energies count from the landing from above, and the images' include the smearing's entropy.", "steps": [{"minimum_eV": 0.0, "height_A": 3.03, "nearest_neighbours_A": {"S": [2.38, 2.39, 2.39], "Re": [3.04]}}, {"hop": "climbed", "top_eV": 0.36, "images_height_A": [3.03, 2.86, 3.03, 2.69, 2.51, 2.05, 1.93], "images_eV": [0.0, 0.11, 0.0, 0.07, 0.16, 0.36, 0.36], "images_cell_moment_muB": [5.0, 5.0, 5.0, 3.0, 3.0, 3.0, 3.0], "its_dips_relaxed": [{"minimum_eV": 0.0, "height_A": 3.03, "nearest_neighbours_A": {"S": [2.38, 2.39, 2.39], "Re": [3.03]}}]}, {"minimum_eV": 0.36, "height_A": 1.93, "nearest_neighbours_A": {"S": [2.19, 2.19, 2.33], "Re": [2.33]}}, {"hop": "climbed", "top_eV": 0.55, "images_height_A": [1.93, 2.57, 2.54, 2.48, 2.64, 2.56, 2.28, 1.9], "images_eV": [0.36, 0.12, 0.1, 0.55, 0.42, 0.44, 0.45, 0.32], "images_cell_moment_muB": [3.0, 3.0, 3.0, 3.0, 3.0, 3.0, 3.0, 3.0], "its_dips_relaxed": [{"minimum_eV": 0.05, "height_A": 2.6, "nearest_neighbours_A": {"S": [2.19, 2.27, 2.29], "Re": [2.73]}}]}, {"minimum_eV": 0.32, "height_A": 1.9, "nearest_neighbours_A": {"S": [2.1, 2.35, 2.37], "Mo": [2.66], "Re": [2.66]}}, {"hop": "climbed", "top_eV": 1.88, "images_height_A": [1.9, 2.5, 1.77, 0.68, 0.19, 0.05, -0.0], "images_eV": [0.32, 0.48, 0.87, 1.56, 1.7, 1.88, 1.76], "images_cell_moment_muB": [3.0, 5.0, 3.0, 1.0, 1.0, 1.0, 3.0]}, {"minimum_eV": 1.76, "height_A": -0.0, "nearest_neighbours_A": {"Mo": [2.28, 2.28], "Re": [2.31], "S": [2.33, 2.34, 2.34, 2.34, 2.34, 2.34]}}, {"hop": "a copy of another by symmetry", "top_eV": 1.88, "images_height_A": [0.0, -0.05, -0.19, -0.68, -1.77, -2.5, -1.9], "images_eV": [1.76, 1.88, 1.7, 1.56, 0.87, 0.48, 0.32], "images_cell_moment_muB": [3.0, 1.0, 1.0, 1.0, 3.0, 5.0, 3.0]}, {"minimum_eV": 0.32, "height_A": -1.9, "nearest_neighbours_A": {"S": [2.1, 2.35, 2.37], "Mo": [2.66], "Re": [2.66]}}, {"hop": "climbed", "top_eV": 1.11, "images_height_A": [-1.9, -1.8, -1.67, -1.7, -1.73, -1.78, -1.93], "images_eV": [0.32, 0.44, 1.01, 1.11, 0.7, 0.44, 0.36], "images_cell_moment_muB": [3.0, 3.0, 1.0, 1.0, 3.0, 3.0, 3.0]}, {"minimum_eV": 0.36, "height_A": -1.93, "nearest_neighbours_A": {"S": [2.19, 2.19, 2.33], "Re": [2.33]}}, {"hop": "a copy of another by symmetry", "top_eV": 0.36, "images_height_A": [-1.93, -2.05, -2.51, -2.69, -3.03, -2.86, -3.03], "images_eV": [0.36, 0.36, 0.16, 0.07, 0.0, 0.11, 0.0], "images_cell_moment_muB": [3.0, 3.0, 3.0, 3.0, 5.0, 5.0, 5.0], "its_dips_relaxed": [{"minimum_eV": 0.0, "height_A": -3.03, "nearest_neighbours_A": {"S": [2.38, 2.39, 2.39], "Re": [3.03]}}]}, {"minimum_eV": 0.0, "height_A": -3.03, "nearest_neighbours_A": {"S": [2.38, 2.39, 2.39], "Re": [3.04]}}], "crosses_this_far_from_the_axis_A": 1.8, "higher_paths_tops_eV": [1.91]}, "structures": {"about": "Cartesian positions in Å, from r²SCAN+rVV10, of the guest and of 24 of the sheet's atoms about its way.", "cell": [[14.276, 8.242, 0.0], [-14.276, 8.242, 0.0], [0.0, 0.0, 17.0]], "empty": ["Mo 3.18 0.01 0.00", "S -3.18 1.84 1.56", "S -3.18 1.84 -1.56", "Re 0.00 0.00 0.00", "S 1.57 -0.91 1.54", "S 1.57 -0.91 -1.54", "Mo -1.60 2.75 0.00", "S 0.00 1.81 1.54", "S 0.00 1.81 -1.54", "Mo 1.60 2.75 0.00", "S 3.18 1.84 1.56", "S 3.18 1.84 -1.56", "Mo 0.00 -5.50 0.00", "Mo -1.58 -2.76 0.00", "S 0.00 -3.67 1.56", "S 0.00 -3.67 -1.56", "Mo 1.58 -2.76 0.00", "S 3.17 -3.66 1.56", "S 3.17 -3.66 -1.56", "S -3.17 -3.66 1.56", "S -3.17 -3.66 -1.56", "Mo -3.18 0.01 0.00", "S -1.57 -0.91 1.54", "S -1.57 -0.91 -1.54"], "landing_from_above": ["Cr 0.00 0.03 3.07", "Mo 3.17 0.02 0.01", "S -3.19 1.85 1.57", "S -3.16 1.84 -1.55", "Re 0.00 0.16 0.04", "S 1.58 -0.94 1.57", "S 1.51 -0.91 -1.47", "Mo -1.59 2.77 0.01", "S 0.00 1.94 1.65", "S 0.00 1.87 -1.55", "Mo 1.59 2.76 0.01", "S 3.19 1.85 1.57", "S 3.16 1.84 -1.55", "Mo 0.00 -5.53 0.00", "Mo -1.58 -2.84 0.00", "S 0.00 -3.73 1.57", "S 0.00 -3.70 -1.56", "Mo 1.58 -2.84 0.00", "S 3.19 -3.69 1.57", "S 3.17 -3.67 -1.57", "S -3.19 -3.69 1.57", "S -3.17 -3.67 -1.57", "Mo -3.17 0.02 0.01", "S -1.58 -0.94 1.57", "S -1.51 -0.91 -1.47"], "top_of_the_path": ["Cr 0.02 -1.79 0.07", "Mo 3.18 0.00 0.02", "S -3.15 1.86 1.53", "S -3.18 1.84 -1.58", "Re -0.04 0.49 -0.11", "S 1.62 -1.04 1.55", "S 1.55 -0.92 -1.46", "Mo -1.59 2.86 -0.05", "S -0.01 2.02 1.56", "S -0.01 2.09 -1.72", "Mo 1.57 2.84 -0.05", "S 3.13 1.84 1.55", "S 3.16 1.82 -1.56", "Mo 0.00 -5.51 0.03", "Mo -1.96 -2.95 0.05", "S 0.01 -3.64 1.55", "S 0.01 -3.60 -1.45", "Mo 1.98 -2.97 0.05", "S 3.40 -3.81 1.67", "S 3.37 -3.77 -1.63", "S -3.38 -3.78 1.68", "S -3.35 -3.76 -1.62", "Mo -3.19 0.02 0.00", "S -1.57 -0.94 1.51", "S -1.56 -0.92 -1.48"]}, "notes_on_the_results": {"doubts": ["The top is a crossing of two electronic states, and not a smooth saddle. Other functionals would put that crossing elsewhere, so their single points there are probably too low."]}, "run_times": ["relaxation with r²SCAN+rVV10 in our DFT code (3 atoms): 6 s on 8 vCPUs (AMD EPYC).", "starting structures, relaxed by the learned potential PET-MAD-S 1.6 (81 atoms): 41 s on 4 vCPUs (AMD EPYC).", "r²SCAN+rVV10 relaxations in our DFT code, with searches for lower electronic states, 18 runs (81 to 82 atoms): 72 to 1,060 s each on 16 vCPUs (AMD EPYC, Intel Xeon).", "a search for resting places and paths, by the learned potential PET-MAD-S 1.6 (82 atoms): 2,238 s on 8 vCPUs (Intel Xeon).", "r²SCAN+rVV10 climbing elastic band in our DFT code, with a search for lower electronic states at its top, 10 runs (82 atoms): 1,873 to 6,985 s each on 16 vCPUs (AMD EPYC, AMD EPYC 9755, Intel Xeon).", "single points in our DFT code, with searches for lower electronic states, by r²SCAN+rVV10, rev-vdW-DF2, RPBE, 7 runs (1 to 82 atoms): 35 to 1,214 s each on 16 vCPUs (AMD EPYC, AMD EPYC 9755, Intel Xeon, Intel Xeon 6975P-C).", "HSE06+rVV10 single point in our DFT code, started from r²SCAN+rVV10's, with searches for lower electronic states, 2 runs (82 atoms): 47 to 58 s each on one H100.", "single points in our DFT code, with searches for lower electronic states, by r²SCAN+rVV10 (81 atoms): 171 s on 16 vCPUs (AMD EPYC).", "HSE06+rVV10 single point in our DFT code, started from r²SCAN+rVV10's, with searches for lower electronic states, 2 runs (1 to 81 atoms): 17 to 29 s each on one H200.", "r²SCAN+rVV10 relaxation of the solid metal in our DFT code (2 atoms): 10 s on 8 vCPUs (AMD EPYC)."]}